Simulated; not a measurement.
{"formula": "Ba4ZnNb3O12", "space_group": "Im-3m", "property": "electric field gradients and quadrupole couplings", "method": {"name": "r²SCAN", "program": "dft", "known_error": "In our tests on 74 crystals, none a known magnet or with a U, 83 quadrupole couplings lay typically 10% from the measured ones, but small ones can be far off, and in four salts with nearly degenerate d orbitals Fe's Mössbauer splittings were mostly 1.6 to 3 times too large."}, "notes": ["The gradients are for atoms at rest. Vzz is the tensor's principal value of largest size. A coupling is the size of eQVzz/h, for the isotope's tabulated quadrupole moment Q (Stone, IAEA, INDC(NDS)-0833, 2021). A site's number counts its element's sites in the structure's order.", "The gradients are those of the magnetic state, whose order, uneven filling of the orbitals or slight distortion can give a site a gradient or an asymmetry that the structure's symmetry forbids. Where it makes a site's atoms differ, the largest is given. An NQR line leaves out the hyperfine field of that order, which would split it.", "The remaining notes are on the crystal's structure and ground state.", "Without a U, r²SCAN can turn an insulating oxide or halide with moments into a metal.", "r²SCAN can give a metal moments that are too large, or that the real one lacks, and can choose the wrong order."], "caution": "Some of these results are doubtful; see the notes after them.", "values": {"sites": {"Ba": {"Vzz_1e21_V_per_m2": -2.01, "asymmetry": 0.0, "isotope": "137Ba", "quadrupole_coupling_size_MHz": 11.4, "highest_NQR_line_MHz": 5.72}, "Zn": {"Vzz_1e21_V_per_m2": 0.0}, "Nb": {"Vzz_1e21_V_per_m2": -12.3, "asymmetry": 0.0, "Vzz_axis": "along ⟨100⟩ (towards a neighbouring O)", "isotope": "93Nb", "quadrupole_coupling_size_MHz": 95.5, "highest_NQR_line_MHz": 15.9}, "O1": {"Vzz_1e21_V_per_m2": 2.05, "asymmetry": 0.0, "isotope": "17O", "quadrupole_coupling_size_MHz": 1.27, "highest_NQR_line_MHz": 0.38}, "O2": {"Vzz_1e21_V_per_m2": 0.46, "asymmetry": 0.0, "isotope": "17O", "quadrupole_coupling_size_MHz": 0.288, "highest_NQR_line_MHz": 0.086}}}, "structure": {"cell": {"a": 8.199}, "sites": [["Ba", "8c", 0.25, 0.25, 0.25], ["Zn", "2a", 0, 0, 0], ["Nb", "6b", 0, 0.5, 0.5], ["O", "12d", 0.25, 0, 0.5], ["O", "12e", 0.2614, 0, 0]], "relaxed_in": "r²SCAN", "starting_structure": "a calculated one from the Alexandria database"}, "ground_state": {"method": "r²SCAN", "program": "dft", "energy_above_hull_meV_per_atom": 43, "magnetic_order": "ferromagnetic"}, "notes_on_the_results": {"notes": ["Among the atoms of Nb, Vzz lies along 3 different directions.", "By Löwdin's projections, Nb's d orbitals hold 3.18 electrons, and dxy + dx²−y² − (dxz + dyz)/2 − dz² is −0.04, with z along the axis of Vzz. These counts move charge from anions to cations, so they compare only between sites with like neighbours, and to about 0.03 electron. A positive imbalance makes Vzz more positive, but uneven p orbitals, which aren't counted, often outweigh it.", "At Ba, O1 and O2, a coarser mesh of k-points may change the gradient by up to a quarter, or by 0.04 × 10²¹ V/m² where it is small.", "The remaining notes are on the crystal's structure and ground state.", "The ground state's Fermi level lies about 0.4 eV above a gap of about 2.4 eV, with 1 electron between them for every 20 atoms. A functional without exact exchange, or a high symmetry, can spread out a carrier that the real crystal traps."]}, "run_times": {"this_property": ["r²SCAN single point with electric field gradients, 2 runs (20 atoms, spin-polarised): 17 s (7×7×7 k-mesh) and 24 s (9×9×9 k-mesh) on 16 vCPUs (AMD EPYC).", "r²SCAN single point (20 atoms, 7×7×7 k-mesh, spin-polarised): 20 s on 16 vCPUs (AMD EPYC).", "Together these used 16 vCPU-minutes."]}}